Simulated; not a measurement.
{"formula": "GeSb2Te4", "space_group": "R-3m", "property": "spin–orbit splittings at the band edges", "method": {"name": "r²SCAN with spin–orbit coupling", "program": "dft", "known_error": "In our tests on 11 semiconductors with no atom heavier than tellurium, r²SCAN's split-off energies were typically 5% under the measured ones (in Carrier and Wei, arXiv:cond-mat/0403409), while its gaps are usually too narrow, and its spin splittings have had only one test against measurement (Sakano et al., arXiv:1205.3005)."}, "notes": ["The bands, and so the gap, were made self-consistent with spin–orbit coupling, with no atom moved.", "The remaining notes are on the crystal's structure and ground state.", "Without spin–orbit coupling, a narrow gap in r²SCAN+rVV10 of a compound of Sb, Te, Hg or Tl can be too wide as well as too narrow.", "With spin–orbit coupling a gap in r²SCAN+rVV10 is usually too narrow, so it needn't be nearer the real one than the gap without."], "values": {"r²SCAN_gap_without_the_coupling_eV": 0.33, "r²SCAN_gap_with_the_coupling_eV": 0.0}, "structure": {"cell": {"a": 4.26, "c": 41.376}, "sites": [["Ge", "3a", 0, 0, 0], ["Sb", "6c", 0, 0, 0.4224], ["Te", "6c", 0, 0, 0.1302], ["Te", "6c", 0, 0, 0.2928]], "relaxed_in": "r²SCAN+rVV10", "starting_structure": "a calculated one from the Alexandria database"}, "ground_state": {"method": "r²SCAN+rVV10", "program": "dft", "energy_above_hull_meV_per_atom": 8, "magnetic_order": "none"}, "notes_on_the_results": {"notes": ["With the coupling any gap is under 0.05 eV in this functional, so there are no band edges to tell of.", "HSE06 with the coupling keeps a gap, of 0.17 eV."]}, "run_times": {"this_property": ["r²SCAN single point, 2 runs (7 atoms): 3 s (49 k-points) and 8 s (196 k-points) on 4 vCPUs.", "r²SCAN single point with band energies, 3 runs (7 atoms, 121 k-points): from 10 s (bands at 49 k-points) to 27 s (bands at 89 k-points) on 4 vCPUs, summing to 50 s.", "r²SCAN+SOC single point with band energies (7 atoms, 100 k-points, with a search for the band edges): 2.0 min on 16 vCPUs (AMD EPYC).", "Together these used 36 vCPU-minutes."]}}